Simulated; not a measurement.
{"material": "amorphous SiO₂/largely crystalline HfO₂ with an oxide layer of 75% Sc and 25% Y", "family": "dipole layers between amorphous silica and largely crystalline hafnia", "design": {"dopant": "Y", "codopant": "Sc", "share": 75}, "added_cations_1e14_per_cm2": {"Sc": 5.44, "Y": 1.81}, "method": "Learned potentials made this structure. NEP89 quenched the two films, and PET-MAD relaxed them, and then, with every mass set to 25 u, melted the middle of the stack at 5000 K, held it at 3200 K for 4.5 ps, cooled it to 1400 K in 9 ps and then to 100 K, and relaxed it. r²SCAN at 500 eV (PAW, Γ point, dipole correction) then relaxed it for up to 12 steps, towards 0.12 eV/Å. Atoms tagged 0 stayed where the potentials put them, and those tagged 2 moved as one body. The undoped stacks' and crystalline oxides' values were calculated beforehand in the DFT code, with the same PAW files. A threshold shift is the vacuum step of a blank, which is the same stack with a layer of HfO₂, less this stack's.", "check_against_measurements": "This method missed its check: for six elements, differences between mean shifts were 0.32 V off, where 0.25 was allowed and predicting no change gives 0.44. That supports a large change's direction, and not its size. The other quantities are unchecked. Measured with Sc alone, in other stacks: −0.05 V for a whole film of its oxide, with fixed charge taken out (Adachi et al., ECS Transactions 11(4), 157, 2007). Measured with Y alone, in other stacks: −0.14 V for 0.1 nm of its oxide, and −0.22 V for 0.7 nm (Zheng et al., IEEE Transactions on Electron Devices, 2022).", "limits": "There is no silicon channel, gate metal or fixed charge, and the layer was put at the interface by hand. The potentials have no explicit long-range electrostatics. PET-MAD's energies favour large dipoles more than r²SCAN's do, so it probably exaggerates differences between layers. The slab's free faces can set its gap. The melt's height is fixed by an assumed volume for each oxide, which the added thickness mostly repeats.", "note": "This is one small glass. Its step scatters from glass to glass by 0.6 to 1.2 V, depending on the layer, so only the mean of many is a prediction. A state's shares are as the DFT code divides it among the atoms, and another division would give other shares.", "zero_of_the_shifts": "The blank only adds HfO₂ to HfO₂, which should shift nothing, yet its vacuum step lies 0.26 ± 0.05 V from that of the stack with no layer, for an unknown cause. So the zero of these shifts is unsure by about that much, and those from the blank were mostly more negative than the measured ones. This layer's mean shift is negative from the blank and positive from the stack with no layer, so the calculation doesn't show which way it moves a threshold.", "threshold_shift_of_all_cells_V": {"mean": -0.136, "standard_error": 0.066, "cells": 128, "mean_from_the_stack_with_no_layer": 0.129}, "r2SCAN": {"vacuum_step_hafnia_less_silica_eV": -1.445, "slab_gap_eV": 3.879, "highest_filled_state_shares": {"O": 0.94, "Si": 0.02, "Hf": 0.0, "Sc": 0.03, "Y": 0.0}, "lowest_empty_state_shares": {"O": 0.27, "Si": 0.0, "Hf": 0.23, "Sc": 0.48, "Y": 0.02}, "threshold_shift_V": 0.438, "largest_force_left_eV_per_angstrom": 0.053, "dopants": {"Sc": {"effective_coordination_number": 4.75, "oxygen_bond_angstrom": 2.077, "share_of_its_oxygens_on_Si": 0.54, "share_of_its_oxygens_on_Hf": 0.5}, "Y": {"effective_coordination_number": 4.99, "oxygen_bond_angstrom": 2.258, "share_of_its_oxygens_on_Si": 0.5, "share_of_its_oxygens_on_Hf": 0.6}}, "Si_O_Si_bridges": 38, "oxygens_on_one_Si": 20, "O_O_bonds": 0}, "structure_from_the_learned_potentials": {"cell_angstrom": [10.5, 10.5, 29.0], "elements": "O Si O Si O O O O O O Si O Si O O O O Si O Si O O O Si O O Si O O O O Si Si Si O O Si O Si O O O O O O O Si Si Si O Si O Si Si O Si O O O O Si O Si Si O O O O O O Si O O Hf O O Hf Hf Hf Hf O Hf O O Hf O Hf Hf Hf Hf O Hf O O O Hf O O Hf Hf O O O O O O O O O O O Hf Hf O O O O O Hf O Hf Hf O Hf Hf O O O Hf O O O O O O O Hf O O O O O O O O O Sc Sc Sc Y Y O O O Sc O O O O O Sc O Sc O", "tags": "01110011101001001010010001100110000011100011000111010000011110111111101121121222211212222111122112211222212212121121222121121112222112111112121111111111111111111111", "positions_angstrom": [[3.092, 1.121, 7.749], [8.473, 8.578, 10.745], [5.417, 5.964, 9.771], [8.105, 0.662, 11.914], [2.183, 6.984, 5.958], [3.866, 6.94, 7.998], [1.556, 2.339, 9.597], [9.805, 8.235, 9.866], [6.904, 5.216, 12.463], [9.058, 6.115, 8.667], [2.406, 10.305, 11.523], [5.565, 9.463, 7.59], [1.804, 0.98, 8.714], [0.295, 5.955, 10.715], [3.583, 2.873, 5.935], [0.832, 9.074, 6.596], [1.756, 3.923, 11.708], [8.568, 6.41, 7.156], [2.096, 10.353, 9.891], [7.041, 9.083, 8.152], [3.903, 4.361, 8.232], [2.766, 5.433, 15.468], [1.005, 6.893, 8.269], [4.42, 4.039, 6.718], [9.868, 6.897, 6.267], [6.664, 0.104, 12.359], [5.182, 3.178, 11.286], [9.535, 0.22, 5.588], [8.294, 2.97, 8.217], [8.025, 1.381, 10.431], [6.231, 2.561, 12.316], [8.001, 0.454, 6.121], [0.483, 0.132, 6.323], [3.167, 1.306, 6.144], [6.786, 10.088, 5.383], [8.024, 4.979, 6.534], [1.734, 5.523, 11.339], [9.353, 4.932, 16.541], [9.336, 5.731, 15.084], [7.524, 7.674, 7.398], [7.779, 2.079, 5.942], [0.487, 0.898, 7.77], [7.234, 8.95, 9.733], [8.453, 3.952, 10.764], [7.997, 10.326, 7.65], [5.934, 3.531, 6.924], [3.774, 6.914, 6.354], [7.765, 2.843, 9.792], [2.276, 2.549, 11.028], [8.954, 9.79, 11.681], [7.532, 3.424, 6.866], [9.248, 4.363, 14.162], [3.947, 5.738, 9.105], [5.308, 9.598, 5.993], [4.627, 8.132, 5.642], [0.841, 7.464, 6.745], [4.285, 0.281, 5.576], [6.17, 3.349, 9.907], [4.451, 4.434, 11.99], [7.927, 7.289, 11.553], [5.266, 9.942, 12.833], [4.343, 5.45, 5.89], [10.365, 6.796, 9.415], [5.661, 3.142, 15.61], [0.243, 6.509, 15.195], [2.718, 1.021, 15.728], [1.84, 1.326, 12.074], [4.004, 10.224, 11.821], [5.546, 8.217, 16.429], [1.712, 0.873, 5.511], [2.782, 2.637, 15.728], [3.865, 2.338, 10.784], [3.714, 3.113, 21.61], [6.286, 1.426, 18.435], [10.291, 4.769, 19.04], [8.914, 8.36, 23.565], [0.688, 0.136, 17.087], [10.211, 3.108, 23.193], [2.3, 8.361, 22.092], [4.963, 3.109, 23.195], [6.435, 10.109, 21.803], [4.099, 9.961, 16.073], [5.768, 4.607, 16.345], [8.964, 6.608, 21.607], [8.99, 10.198, 19.439], [8.914, 1.362, 23.565], [10.211, 6.608, 23.193], [10.212, 10.108, 23.194], [7.548, 1.359, 22.089], [6.413, 8.399, 18.249], [2.426, 8.394, 20.015], [3.525, 2.986, 19.446], [3.171, 8.275, 15.479], [8.963, 10.108, 21.608], [3.665, 8.362, 23.568], [6.628, 6.865, 13.463], [0.63, 9.941, 15.161], [3.665, 4.866, 23.569], [2.299, 4.862, 22.093], [4.203, 6.599, 16.24], [7.056, 2.982, 14.816], [0.856, 4.859, 23.615], [3.665, 1.362, 23.568], [8.915, 4.861, 23.566], [1.186, 6.611, 21.804], [2.667, 3.209, 17.301], [8.965, 3.109, 21.607], [6.108, 8.358, 23.613], [5.528, 1.898, 16.626], [6.436, 3.108, 21.804], [7.996, 8.383, 19.932], [4.962, 10.108, 23.194], [9.236, 3.1, 19.448], [4.945, 8.397, 19.608], [6.107, 1.359, 23.616], [7.871, 3.058, 17.842], [1.186, 3.109, 21.806], [1.186, 10.111, 21.805], [7.549, 4.859, 22.09], [5.051, 10.226, 17.883], [2.298, 1.36, 22.093], [3.529, 6.781, 19.494], [10.206, 9.313, 18.15], [7.548, 8.36, 22.09], [3.6, 10.108, 19.452], [2.789, 4.84, 19.92], [5.567, 8.364, 12.823], [3.714, 10.11, 21.61], [4.962, 6.608, 23.193], [6.435, 6.609, 21.803], [3.715, 6.612, 21.609], [5.098, 6.269, 18.231], [4.965, 6.152, 14.347], [0.857, 8.359, 23.617], [10.131, 1.662, 15.953], [2.4, 1.361, 19.955], [6.626, 4.895, 18.153], [7.657, 6.694, 18.051], [7.798, 1.453, 19.975], [0.857, 1.358, 23.617], [2.59, 6.649, 17.729], [6.107, 4.858, 23.615], [7.497, 10.206, 18.097], [2.1, 6.235, 12.737], [1.583, 9.27, 12.398], [10.163, 1.41, 18.78], [3.487, 4.914, 13.627], [8.784, 3.093, 15.893], [7.163, 5.624, 10.529], [1.21, 5.158, 16.964], [1.472, 8.021, 14.146], [4.168, 3.16, 14.886], [4.844, 1.286, 19.765], [7.798, 4.813, 19.932], [7.894, 3.488, 12.851], [2.499, 10.043, 17.73], [1.57, 3.045, 14.735], [5.398, 3.512, 18.928], [2.757, 5.834, 10.151], [8.999, 1.574, 12.962], [9.008, 6.429, 19.515], [4.914, 10.414, 14.342], [0.496, 1.249, 14.148], [8.121, 6.744, 14.768]]}, "structure_after_r2SCAN": {"cell_angstrom": [10.5, 10.5, 29.0], "elements": "O Si O Si O O O O O O Si O Si O O O O Si O Si O O O Si O O Si O O O O Si Si Si O O Si O Si O O O O O O O Si Si Si O Si O Si Si O Si O O O O Si O Si Si O O O O O O Si O O Hf O O Hf Hf Hf Hf O Hf O O Hf O Hf Hf Hf Hf O Hf O O O Hf O O Hf Hf O O O O O O O O O O O Hf Hf O O O O O Hf O Hf Hf O Hf Hf O O O Hf O O O O O O O Hf O O O O O O O O O Sc Sc Sc Y Y O O O Sc O O O O O Sc O Sc O", "tags": "01110011101001001010010001100110000011100011000111010000011110111111101121121222211212222111122112211222212212121121222121121112222112111112121111111111111111111111", "positions_angstrom": [[3.092, 1.121, 7.749], [8.484, 8.574, 10.726], [5.415, 5.972, 9.763], [8.137, 0.65, 11.882], [2.183, 6.984, 5.958], [3.866, 6.94, 7.998], [1.525, 2.336, 9.582], [9.812, 8.248, 9.836], [6.87, 5.206, 12.387], [9.058, 6.115, 8.667], [2.445, 10.289, 11.457], [5.565, 9.463, 7.59], [1.804, 0.98, 8.714], [0.259, 5.941, 10.695], [3.583, 2.873, 5.935], [0.832, 9.074, 6.596], [1.742, 3.91, 11.668], [8.568, 6.41, 7.156], [2.1, 10.333, 9.845], [7.041, 9.083, 8.152], [3.903, 4.361, 8.232], [2.749, 5.359, 15.362], [1.005, 6.893, 8.269], [4.42, 4.039, 6.718], [9.868, 6.897, 6.267], [6.703, 0.102, 12.343], [5.165, 3.166, 11.198], [9.535, 0.22, 5.588], [8.294, 2.97, 8.217], [8.046, 1.367, 10.403], [6.203, 2.54, 12.229], [8.001, 0.454, 6.121], [0.483, 0.132, 6.323], [3.167, 1.306, 6.144], [6.786, 10.088, 5.383], [8.024, 4.979, 6.534], [1.704, 5.509, 11.291], [9.285, 4.909, 16.449], [9.277, 5.72, 15.005], [7.524, 7.674, 7.398], [7.779, 2.079, 5.942], [0.487, 0.898, 7.77], [7.236, 8.953, 9.734], [8.443, 3.941, 10.73], [7.997, 10.326, 7.65], [5.934, 3.531, 6.924], [3.774, 6.914, 6.354], [7.76, 2.824, 9.77], [2.273, 2.539, 10.995], [8.983, 9.776, 11.669], [7.532, 3.424, 6.866], [9.195, 4.371, 14.067], [3.947, 5.738, 9.105], [5.308, 9.598, 5.993], [4.627, 8.132, 5.642], [0.841, 7.464, 6.745], [4.285, 0.281, 5.576], [6.171, 3.33, 9.839], [4.432, 4.424, 11.882], [7.958, 7.276, 11.527], [5.281, 9.947, 12.738], [4.343, 5.45, 5.89], [10.362, 6.803, 9.4], [5.615, 3.078, 15.433], [0.197, 6.476, 15.099], [2.633, 1.002, 15.526], [1.858, 1.299, 12.03], [4.047, 10.245, 11.706], [5.489, 8.216, 16.253], [1.712, 0.873, 5.511], [2.733, 2.618, 15.544], [3.849, 2.323, 10.706], [3.649, 3.096, 21.408], [6.22, 1.41, 18.259], [10.221, 4.752, 18.903], [8.85, 8.342, 23.363], [0.638, 0.138, 16.914], [10.146, 3.091, 22.991], [2.235, 8.344, 21.89], [4.898, 3.092, 22.992], [6.37, 10.092, 21.601], [4.046, 9.942, 15.927], [5.749, 4.546, 16.148], [8.899, 6.591, 21.405], [8.929, 10.19, 19.235], [8.849, 1.344, 23.363], [10.146, 6.591, 22.991], [10.148, 10.091, 22.992], [7.483, 1.342, 21.887], [6.361, 8.395, 18.074], [2.363, 8.382, 19.819], [3.461, 2.965, 19.25], [3.109, 8.268, 15.315], [8.898, 10.091, 21.406], [3.6, 8.345, 23.366], [6.596, 6.86, 13.372], [0.553, 9.934, 15.008], [3.6, 4.848, 23.367], [2.234, 4.845, 21.891], [4.132, 6.613, 16.076], [7.029, 2.891, 14.684], [0.79, 4.842, 23.413], [3.6, 1.345, 23.365], [8.85, 4.843, 23.364], [1.121, 6.594, 21.602], [2.614, 3.163, 17.124], [8.9, 3.092, 21.404], [6.043, 8.341, 23.411], [5.43, 1.855, 16.462], [6.372, 3.091, 21.602], [7.919, 8.374, 19.733], [4.898, 10.091, 22.992], [9.157, 3.086, 19.272], [4.88, 8.362, 19.418], [6.042, 1.342, 23.414], [7.799, 3.019, 17.658], [1.121, 3.092, 21.604], [1.121, 10.094, 21.603], [7.484, 4.842, 21.887], [5.007, 10.199, 17.732], [2.233, 1.343, 21.891], [3.457, 6.759, 19.295], [10.152, 9.307, 17.965], [7.483, 8.342, 21.888], [3.541, 10.086, 19.264], [2.711, 4.819, 19.717], [5.57, 8.37, 12.71], [3.649, 10.093, 21.407], [4.897, 6.591, 22.991], [6.37, 6.591, 21.6], [3.65, 6.595, 21.407], [5.016, 6.228, 18.035], [4.915, 6.152, 14.214], [0.792, 8.342, 23.415], [10.139, 1.684, 15.826], [2.331, 1.338, 19.752], [6.552, 4.868, 17.952], [7.574, 6.675, 17.866], [7.728, 1.437, 19.787], [0.792, 1.341, 23.415], [2.498, 6.67, 17.554], [6.042, 4.841, 23.413], [7.446, 10.198, 17.898], [2.065, 6.226, 12.681], [1.635, 9.227, 12.299], [10.089, 1.402, 18.607], [3.449, 4.894, 13.511], [8.744, 3.063, 15.757], [7.176, 5.617, 10.472], [1.169, 5.124, 16.827], [1.385, 8.018, 14.036], [4.128, 3.114, 14.702], [4.775, 1.277, 19.587], [7.723, 4.788, 19.733], [7.864, 3.482, 12.766], [2.457, 10.03, 17.538], [1.531, 3.057, 14.557], [5.33, 3.491, 18.737], [2.728, 5.831, 10.116], [9.026, 1.58, 12.912], [8.934, 6.4, 19.311], [4.882, 10.429, 14.227], [0.497, 1.26, 14.009], [8.062, 6.736, 14.707]]}, "run_times": ["melt and quench of 2 cells with the learned potential PET-MAD, 64 runs (164 atoms): 3,015 to 5,520 s each on 4 vCPUs (AMD EPYC, Intel Xeon).", "r²SCAN relaxation, 128 runs (164 atoms): 101 to 997 s each on 16 vCPUs (AMD EPYC, Intel Xeon).", "HSE06 single point, 4 runs (164 atoms): 421 to 898 s each on 16 vCPUs (AMD EPYC, Intel Xeon)."]}